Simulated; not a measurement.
{"formula": "Y3RuB7", "space_group": "Cmcm", "property": "plasma frequency and Fermi velocity", "method": {"name": "r²SCAN", "program": "The DFT code and BoltzTraP2 26.3.1", "known_error": "In our tests on 28 metals, its plasma frequencies missed the measured ones by 13% in the median and were mostly too high, most of all in the magnets Fe and FeSn, at 1.7 and 2.6 times the measured."}, "notes": ["BoltzTraP2 interpolated the bands from 165 irreducible k-points. The sums over the Fermi surface are at 300 K, without spin–orbit coupling. The plasma frequency is Drude's, unscreened. All electrons are taken to have one mean free path λ, which isn't calculated. Correlations that make electrons heavier are left out."], "values": {"plasma_frequency_eV": 1.51, "rms_fermi_velocity_1e5_m_per_s": 2.04, "resistivity_times_mean_free_path_1e-16_ohm_m2": 59.4, "lowest_plasma_frequency_eV": 1.45, "highest_plasma_frequency_eV": 1.54, "resistivity_times_mean_free_path_along_best_axis_1e-16_ohm_m2": 53.6, "resistivity_times_mean_free_path_along_worst_axis_1e-16_ohm_m2": 71.4}, "structure": {"cell": {"a": 3.517, "b": 15.734, "c": 9.334}, "sites": [["Y", "4c", 0, 0.2442, 0.25], ["Y", "8f", 0, 0.1056, 0.5602], ["Ru", "4c", 0, 0.0542, 0.25], ["B", "4c", 0, 0.4578, 0.25], ["B", "8f", 0, 0.2726, 0.5353], ["B", "8f", 0, 0.3689, 0.6514], ["B", "8f", 0, 0.479, 0.5972]], "relaxed_in": "r²SCAN", "starting_structure": "a calculated one from the Alexandria database"}, "ground_state": {"method": "r²SCAN", "program": "dft", "energy_above_hull_meV_per_atom": 0, "magnetic_order": "none"}, "notes_on_the_results": {"notes": ["The plasma frequency is 1.54 eV along c, 1.53 along b and 1.45 along a, with a root mean square of 1.51. On their own k-mesh, these sums have 0.25 states per eV and atom at the Fermi level.", "The resistivity times λ is 53.6 × 10⁻¹⁶ Ω m² along a, 56.0 along c and 71.4 along b, with a harmonic mean of 59.4."]}, "run_times": {"this_property": ["r²SCAN single point with band energies, 3 runs (22 atoms, 240 k-points): from 11 s (bands at 64 k-points) to 22 s (bands at 320 k-points) on 16 vCPUs (AMD EPYC), summing to 53 s.", "BoltzTraP2, band interpolation and Boltzmann transport, 2 runs (22 atoms, 5 bands): 3 s (64 irreducible k-points) and 3 s (165 irreducible k-points) on 4 vCPUs (AMD EPYC).", "Together these used 15 vCPU-minutes."]}}